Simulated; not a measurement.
{"subject": "β-Ga₂O₃ with Cl on 5.56% of the O sites (3.2×10²¹ cm⁻³)", "series": ["Dopants on 5.56% of the O sites of β-Ga₂O₃ (3.2×10²¹ cm⁻³)", "Cl on O in β-Ga₂O₃"], "host": {"name": "β-Ga₂O₃", "space_group": "C2/m", "conventional_vectors_ang": {"a": [12.256, 0.0, 0.005], "b": [0.0, 3.04, 0.0], "c": [-1.389, 0.0, 5.641]}, "about": "Its lattice was relaxed beforehand in our DFT code, with r²SCAN.", "conduction_edge_at": "Γ", "valence_edge_at": "a point 0.70 Å⁻¹ from Γ"}, "cell": {"about": "One neutral dopant in a periodic cell with the undoped lattice, so the dopants form an ordered array, all of them substitutional, with no pairs, clusters or compensating defects. It doesn't show whether so much can be dissolved, or how much of it would be active in a real sample. In particular, one neutral dopant can't form a negative DX centre by taking another's electron.", "formula": "Ga12O17Cl", "nearest_dopants_apart_ang": 5.8, "vectors_ang": [[-1.389, 0.0, 5.641], [6.128, 4.56, 0.002], [-6.128, 4.56, -0.002]]}, "structure": {"method": "r²SCAN in VASP 6.6.1 (our patched build), on a k-mesh of 4×4×4, shifted off Γ, with our own optimiser. PBEsol first relaxed 8 starts with no symmetry in a cell of 60 atoms: the dopant on each of the 3 distinct sites, and on the best one or two, with its neighbours moved out or in, with a bond broken in either of two ways, and shaken. r²SCAN then relaxed the lowest few there, each with the symmetry that it nearly had, and the best once more with no symmetry and a bond stretched. The lowest, and up to three others that might be lower at this concentration, were then relaxed in this cell. A form with less symmetry is taken only if it's lower by about 0.03 eV. In r²SCAN, a dopant whose valence differs from the replaced atom's began with a moment, and unless one is given lost it, or was lower without it. A hybrid's own relaxation, which wasn't run, might trap a carrier that this leaves free.", "site": "O 4i, beside 3 Ga (1 of them tetrahedral)", "point_group": "m", "keeps_the_site's_symmetry": true, "dopant's_move_ang": 0.44, "bonds_ang": ["Ga 2.288", "Ga 2.368", "Ga 2.368"], "the_replaced_atom's_bonds_ang": ["Ga 1.836", "Ga 1.945", "Ga 1.945"], "atoms_near_the_dopant_ang": ["Cl 0.000 0.000 0.000", "Ga -1.005 0.000 -2.055", "Ga -0.672 1.650 1.559", "Ga -0.672 -1.650 1.559", "O 2.126 1.520 -0.925", "O 2.126 -1.520 -0.925", "O -0.788 0.000 2.704"]}, "lattice_strain": {"method": "r²SCAN in VASP 6.6.1 (our patched build): the doped cell's stress, less the undoped cell's and corrected for the plane waves' cutoff and the forces left on its atoms, over the host's stiffness. This is the strain that would free the cell, to first order, averaged over the dopant's orientations. It includes the free carriers' own effect. The bands below are at the undoped lattice, and the gap's further change is the undoped host's under this strain, in r²SCAN.", "known_error": "Against measured lattices, for 17 dopants in Si, Ge, diamond, GaAs, GaSb and two oxides, the median error in the strain over the dopants' density was 0.25 Å³, or 9%, with every sign right, which passed our check. In those oxides, Nb's in SrTiO₃ was 1% too large, and Sn's in In₂O₃ 37% too small. It has no layered host.", "mean_linear_strain_percent": 1.73, "by_axis_percent": {"along a": 1.962, "along b": 1.595, "normal to a and b": 1.634}, "linear_strain_over_the_dopants'_density_ang3": 5.46, "gap's_further_change_eV": -0.416}, "bands": {"method": "Each method is a self-consistent run in VASP 6.6.1 (our patched build) on the structure above, with a Gaussian smearing of 0.08 eV and no spin–orbit coupling. Our own script unfolds its orbitals by projecting them on the host's Bloch states. A doped cell's band edge is where most of the weight of the host's edge state has gone, so the dopant's own states may lie in the gap beyond it. Where the dopant splits degenerate states, an edge or valley is the mean of those that fold onto one k-point of the cell. Changes are from the same cell with no dopant, and an edge's own shift is against the mean potential at the cores of the host's atoms beyond the dopant's neighbours. A share on an atom is that of the weight within all the atoms' spheres. Carriers count as free where over half of their orbital (or 35%, if that gives a whole number of them) lies on the host's few states nearest the edge, or nearly all on its nearest dozen, and the edge itself holds some. Two filled orbitals that share one such state evenly count as one. The plane waves reach 430 eV, with the PAW files Cl_GW, Ga_d_GW and O_GW. The undoped host's Fermi surface for that many carriers comes from fine k-meshes of its primitive cell, in the same method, at 0 K, and gives the rigid bands' values. The unfolded band's shift and slope at one pair of k-points then give the values with the dopant, and those with the same carriers in a uniform background in its place. Those points lie away from the array's Bragg planes, on HSE06's surface for the nearest of 0.5, 1, 2 or 3 carriers in the cell. An ordered array also slows an orbital just by mixing in the host's states that it folds nearby, as a random alloy wouldn't. So the slope is divided by that which the same mixture of up to 14 of the nearest would have in the rigid bands. The Fermi level and the edges keep the array's repulsion between those states, except among nearly level ones, whose mean is taken. The optical mass is ne²/ε₀ωp², with ωp unscreened, so a measured plasma edge lies lower by about √ε∞. It has no enhancement by phonons. None of these functionals has the carriers' dynamical screening, which narrows a real doped crystal's gap, and only the hybrid has part of their exchange. The absorption edge is the lowest vertical transition that the carriers don't block, whether or not it's allowed, with no excitons or band tails. The band that holds no carriers is taken to shift as its edge does. The array folds host states near the conduction edge onto each other, and the dopant's self-consistent potential mixes them. The scattering potential is the root-mean-square matrix element between those that first become nearly level, about 1.74 eV from the edge and 0.87 Å⁻¹ apart, times the cell's volume. Where a second band is nearly level at the same wavevector, the mean includes the element with it too, which may be zero by symmetry. In the Born approximation the rate of scattering between them goes as its square. It isn't a mobility, and says nothing of scattering between other states. It's left out where the dopant mixes them strongly with further levels.", "known_error": "The masses missed our check against measured plasma energies: for 10 pairs of host and dopant, HSE06's median error was 32%, and the meta-GGAs' 19 to 34%. In HSE06, Mo in In₂O₃ got no mass, and counts as a miss. P in Ge was within 1%, Sn in In₂O₃ about 10% too light, C in GaAs 45% too heavy, and Nb in SrTiO₃ 65% too light. Two labs' masses for Al in ZnO themselves differ by a factor of 1.8. The rise of the absorption edge, or of the Fermi level over the valence edge, missed our check: for 10 donors in oxides and GaN, HSE06's was always above the measured one, by a median of 0.24 eV, or 82%, and the meta-GGAs' by 0.23 to 0.29 eV. It had the right order in 39 of the 41 pairs of one lab's samples that differ by over 0.05 eV. The gap's narrowing by carriers missed our check: for Si in β-Ga₂O₃ and Zn in GaAs, HSE06 gave only about 12% of that inferred from measurements, and the meta-GGAs about 5%. In our tests on F in ZnO and Al in Si, a cutoff of 620 eV with finer grids moved the meta-GGAs' change of gap, Fermi level and mass by at most 1%. For Al in 54 atoms of Si, a finer k-mesh moved HSE06's by 3%, 1% and under 1%. The array's shape matters. For 147 dopants in two shapes of cell, scaled to one concentration, r²SCAN's change of gap differed by a median of 0.012 eV (28% of it), and for one in ten by over 0.04 eV, or more than its own size. Between two shapes of cell, for 120 donors and acceptors in r²SCAN, the dopant's effect on the Fermi level differed by a median of 0.006 eV (2% of its depth), and for one in ten by over 0.04 eV (9%). Its effect on the mass differed by under 4% of the mass for nine in ten.", "HSE06, a screened hybrid": {"k_mesh": "3×3×3, through Γ", "spin": "It was run without spin.", "outcome": "Each dopant gives 1 free electron to the host's conduction band, or 3.2×10²¹ cm⁻³.", "undoped_gap_eV": 4.151, "gap_change_eV": -0.301, "conduction_edge": {"shift_eV": -0.276, "weight_kept_percent": 94, "on_the_dopant_percent": 2.1}, "valence_edge": {"shift_eV": 0.024, "weight_kept_percent": 87, "on_the_dopant_percent": 9.1}, "free_electrons": {"with_the_dopant": {"fermi_level_above_the_conduction_edge_eV": 1.931, "fermi_level_above_the_valence_edge_eV": 5.782, "absorption_edge's_rise_eV": 1.653, "optical_mass_in_electron_masses": 0.572, "unscreened_plasma_energy_eV": 2.77}, "undoped_in_a_uniform_background": {"gap_change_eV": -0.297, "fermi_level_above_the_conduction_edge_eV": 2.039, "absorption_edge's_rise_eV": 1.765, "optical_mass_in_electron_masses": 0.538, "unscreened_plasma_energy_eV": 2.85}, "undoped_with_rigid_bands": {"fermi_level_above_the_conduction_edge_eV": 1.933, "absorption_edge's_rise_eV": 1.955, "optical_mass_in_electron_masses": 0.563, "optical_mass_by_axis": {"along a": 0.589, "along b": 0.556, "normal to a and b": 0.545}, "unscreened_plasma_energy_eV": 2.79, "states_at_the_fermi_level_per_eV_cm3": 3.4e+21}}, "band_at_the_fermi_surface": {"slope_over_the_undoped_band's": 0.98, "with_only_the_seven_nearest_put_down_to_the_array": 0.96, "with_the_array's_own_slowing": 0.93, "weight_kept_percent": 86, "on_the_dopant_percent": 2.6, "mostly_in_its_shell": "p", "on_the_replaced_atom_when_undoped_percent": 3.2}, "scattering_potential_for_electrons_eV_ang3": 33.0}, "r²SCAN, a meta-GGA": {"k_mesh": "6×6×6, shifted off Γ", "spin": "It was run without spin.", "outcome": "Each dopant gives 1 free electron to the host's conduction band, or 3.2×10²¹ cm⁻³.", "undoped_gap_eV": 2.965, "gap_change_eV": -0.024, "conduction_edge": {"shift_eV": -0.018, "weight_kept_percent": 94, "on_the_dopant_percent": 2.0}, "valence_edge": {"shift_eV": 0.006, "weight_kept_percent": 88, "on_the_dopant_percent": 6.8}, "free_electrons": {"with_the_dopant": {"fermi_level_above_the_conduction_edge_eV": 1.803, "fermi_level_above_the_valence_edge_eV": 4.744, "absorption_edge's_rise_eV": 1.791, "optical_mass_in_electron_masses": 0.632, "unscreened_plasma_energy_eV": 2.63}, "undoped_in_a_uniform_background": {"gap_change_eV": -0.043, "fermi_level_above_the_conduction_edge_eV": 1.909, "absorption_edge's_rise_eV": 1.877, "optical_mass_in_electron_masses": 0.59, "unscreened_plasma_energy_eV": 2.72}, "undoped_with_rigid_bands": {"fermi_level_above_the_conduction_edge_eV": 1.895, "absorption_edge's_rise_eV": 1.907, "optical_mass_in_electron_masses": 0.592, "optical_mass_by_axis": {"along a": 0.623, "along b": 0.583, "normal to a and b": 0.573}, "unscreened_plasma_energy_eV": 2.72, "states_at_the_fermi_level_per_eV_cm3": 3.6e+21}, "rigid_bands'_change_with_spin_orbit_coupling": {"fermi_level's_depth_eV": 0.0, "optical_mass_percent": 0}}, "band_at_the_fermi_surface": {"slope_over_the_undoped_band's": 0.94, "with_only_the_seven_nearest_put_down_to_the_array": 0.92, "with_the_array's_own_slowing": 0.89, "weight_kept_percent": 86, "on_the_dopant_percent": 2.6, "mostly_in_its_shell": "p", "on_the_replaced_atom_when_undoped_percent": 3.3}, "scattering_potential_for_electrons_eV_ang3": 25.0}, "TASK, a meta-GGA made for band gaps": {"k_mesh": "6×6×6, shifted off Γ", "spin": "It was run without spin.", "outcome": "Each dopant gives 1 free electron to the host's conduction band, or 3.2×10²¹ cm⁻³.", "undoped_gap_eV": 4.06, "gap_change_eV": -0.118, "conduction_edge": {"shift_eV": -0.105, "weight_kept_percent": 94, "on_the_dopant_percent": 1.9}, "valence_edge": {"shift_eV": 0.013, "weight_kept_percent": 87, "on_the_dopant_percent": 6.7}, "free_electrons": {"with_the_dopant": {"fermi_level_above_the_conduction_edge_eV": 1.705, "fermi_level_above_the_valence_edge_eV": 5.647, "absorption_edge's_rise_eV": 1.591, "optical_mass_in_electron_masses": 0.646, "unscreened_plasma_energy_eV": 2.6}, "undoped_in_a_uniform_background": {"gap_change_eV": -0.112, "fermi_level_above_the_conduction_edge_eV": 1.837, "absorption_edge's_rise_eV": 1.73, "optical_mass_in_electron_masses": 0.592, "unscreened_plasma_energy_eV": 2.72}, "undoped_with_rigid_bands": {"fermi_level_above_the_conduction_edge_eV": 1.813, "absorption_edge's_rise_eV": 1.818, "optical_mass_in_electron_masses": 0.596, "optical_mass_by_axis": {"along a": 0.646, "along b": 0.576, "normal to a and b": 0.571}, "unscreened_plasma_energy_eV": 2.71, "states_at_the_fermi_level_per_eV_cm3": 3.6e+21}}, "band_at_the_fermi_surface": {"slope_over_the_undoped_band's": 0.92, "with_only_the_seven_nearest_put_down_to_the_array": 0.9, "with_the_array's_own_slowing": 0.86, "weight_kept_percent": 83, "on_the_dopant_percent": 2.4, "mostly_in_its_shell": "p", "on_the_replaced_atom_when_undoped_percent": 3.0}, "scattering_potential_for_electrons_eV_ang3": 33.0}, "LAK, a meta-GGA made for gaps and bonding": {"k_mesh": "6×6×6, shifted off Γ", "spin": "It was run without spin.", "outcome": "Each dopant gives 1 free electron to the host's conduction band, or 3.2×10²¹ cm⁻³.", "undoped_gap_eV": 3.246, "gap_change_eV": 0.009, "conduction_edge": {"shift_eV": 0.005, "weight_kept_percent": 94, "on_the_dopant_percent": 2.0}, "valence_edge": {"shift_eV": -0.004, "weight_kept_percent": 88, "on_the_dopant_percent": 5.9}, "free_electrons": {"with_the_dopant": {"fermi_level_above_the_conduction_edge_eV": 1.779, "fermi_level_above_the_valence_edge_eV": 5.034, "absorption_edge's_rise_eV": 1.797, "optical_mass_in_electron_masses": 0.626, "unscreened_plasma_energy_eV": 2.64}, "undoped_in_a_uniform_background": {"gap_change_eV": -0.023, "fermi_level_above_the_conduction_edge_eV": 1.889, "absorption_edge's_rise_eV": 1.876, "optical_mass_in_electron_masses": 0.584, "unscreened_plasma_energy_eV": 2.74}, "undoped_with_rigid_bands": {"fermi_level_above_the_conduction_edge_eV": 1.88, "absorption_edge's_rise_eV": 1.889, "optical_mass_in_electron_masses": 0.585, "optical_mass_by_axis": {"along a": 0.612, "along b": 0.577, "normal to a and b": 0.569}, "unscreened_plasma_energy_eV": 2.73, "states_at_the_fermi_level_per_eV_cm3": 3.6e+21}}, "band_at_the_fermi_surface": {"slope_over_the_undoped_band's": 0.94, "with_only_the_seven_nearest_put_down_to_the_array": 0.91, "with_the_array's_own_slowing": 0.88, "weight_kept_percent": 86, "on_the_dopant_percent": 2.5, "mostly_in_its_shell": "p", "on_the_replaced_atom_when_undoped_percent": 3.2}, "scattering_potential_for_electrons_eV_ang3": 27.0}, "agreement": "The methods agree on the number of free carriers. At the undoped lattice the gap narrows in HSE06, r²SCAN and TASK, and changes by no more than 0.01 eV in LAK. Against the rigid bands', the optical mass changes by no more than 8% in HSE06, r²SCAN and LAK, and rises in TASK. That difference may be due to the correction for the array, rather than to the functionals."}, "repeat_in_a_second_code": {"method": "This case was drawn to be run in PBEsol in both VASP and Quantum ESPRESSO 7.5 (PseudoDojo's norm-conserving potentials, at 90 Ry), on the same structure and k-points. That tests the programs and potentials, and not the functional or our unfolding, since both take VASP's weights. Nor are these strains predictions, as the atoms aren't at rest in PBEsol.", "gap_change_eV": {"VASP": -0.011, "Quantum ESPRESSO": -0.011}, "conduction_band's_slope_over_the_undoped_one's": {"VASP": 0.94, "Quantum ESPRESSO": 0.942, "difference_percent": 0}, "scattering_potential_for_electrons_eV_ang3": {"VASP": 22, "Quantum ESPRESSO": 21, "difference_percent": -5}, "linear_strain_over_the_dopants'_density_ang3": {"VASP": 5.09, "Quantum ESPRESSO": 5.07, "difference_percent": 0}}, "run_times": ["PBEsol bands of the doped cell in Quantum ESPRESSO (30 atoms): 619 s on 32 vCPUs (AMD EPYC).", "PBEsol bands of the undoped cell in Quantum ESPRESSO (30 atoms): 156 s on 32 vCPUs (AMD EPYC)."]}